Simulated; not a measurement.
{"material": "Au(001) on LiTaO₃(10−10) (lithium niobate structure)", "family": "metal films on oxides and halides", "design": {"metal": "Au(001)", "substrate": "LiTaO3(10-10)"}, "interface": "Au(001) on LiTaO₃(10−10) (lithium niobate structure)", "metal_structure": "fcc", "model": "A clean film on a clean face, at 0 K. It is strained to a common cell with at least six of its atoms to a layer, and never to a smaller one or a multiple of that, even where the two lattices match, so it usually meets the face at many different sites. The work of adhesion is the work to part them, or twice the metal's surface energy if that is less. The contact angle follows from it by the Young–Dupré equation.", "method": "r²SCAN+rVV10 with PAW at 450 eV, in the DFT code. The learned potential PET-MAD searched for the face's reconstruction and the film's placing, and DFT relaxed the lowest that it found, with the ceramic's lower half held and the film's outer layers rigid. There is no dipole correction. Each material's crystal and surface energy, and an insulator's band edges, were calculated once beforehand, and aren't among this design's timed runs.", "check_against_measurements": {"summary": "The work of adhesion was compared with published wetting, mostly read at second hand (Harding 1970, Ogino 1973, Li 1992, Gladkikh 2015, and others). Nearly all is of liquid drops, whose works were divided by 0.78, the median ratio of the liquids' measured tensions to the calculated surface energies. On 46 pairs, changes were 0.73 J/m² off, against 0.84 for predicting none, but changes of substrate alone were no better than predicting none, and Fe, Co and Ni on silica came out about 1 J/m² too low. So the least change is supported only for a change of metal. A single contact angle, fitted to all pairs, does better, at 0.60. Pairs that reacted in the laboratory were left out, though some are allowed here, such as Ti on MgO. The angle was not scored, and the height and the barrier are unchecked. Three pairs that were found later, on Y₂O₃ and BaTiO₃, were missed by 0.4 to 0.6 J/m², and leave those figures nearly as they are. Only 16 of the listed crystals were compared, so the rest are unchecked, as are films of Sb, Bi and compounds.", "properties": {"work of adhesion": {"bar": "missed, with an error in a change of 0.73 J/m² where at most 0.45 was allowed, and 73% of signs right where 80% were needed", "least_change_taken_as_resolved": "0.8 J/m²"}}, "failed": {"a work of adhesion's change between two substrates": "an error in a change of 0.68 J/m², against a bar of 0.45 and 0.60 for predicting no change"}}, "warnings": ["There is no Hubbard U, and no spin unless the metal is a magnet, so electrons that pass to the oxide's cations are poorly described."], "work_of_adhesion_J_per_m2": 0.64, "work_to_part_J_per_m2": 0.64, "work_to_part_before_sides_relax_J_per_m2": 0.98, "work_to_part_by_PET_MAD_J_per_m2": 0.15, "given_back_as_sides_relax_J_per_m2": {"film": 0.04, "ceramic": 0.31}, "contact_angle_degrees": 123, "metal_surface_energy_J_per_m2": 1.39, "ceramic_surface_energy_mean_of_both_faces_J_per_m2": 1.66, "first_layer_above_highest_ceramic_atom_angstrom": 1.71, "first_layer_to_nearest_ceramic_atom": {"Au–O": {"least_angstrom": 2.28, "mean_angstrom": 2.78, "film_atoms": 17, "film_atoms_near_the_least": 6, "near_means_within_angstrom": 0.35}, "Au–Li": {"least_angstrom": 2.67, "mean_angstrom": 3.41, "film_atoms": 17, "film_atoms_near_the_least": 5, "near_means_within_angstrom": 0.35}, "Au–Ta": {"least_angstrom": 2.81, "mean_angstrom": 3.56, "film_atoms": 17, "film_atoms_near_the_least": 4, "near_means_within_angstrom": 0.35}}, "in_the_top_angstrom_of_a_cell_of_the_bare_face": "4 O and 2 Li", "area_angstrom2": 140.8, "film_principal_strains": [0.013, -0.0272], "angle_as_laid_between_film_shortest_in_plane_bond_and_face_shortest_repeat_degrees": 33.9, "k_mesh": [3, 2, 1], "electron_barrier_with_HSE06_edges_eV": 2.14, "ceramic_HSE06_gap_on_its_mesh_eV": 5.48, "barrier_range_over_the_middle_atoms_eV": 1.06, "barrier_definition": "The bulk's HSE06 conduction edge, lined up on the electrostatic potential at the slab's middle atoms, less the slab's r²SCAN+rVV10 Fermi level. The range is the span of those atoms' line-ups. That span is between single sites of a thin, relaxed slab, and isn't the mean's error. In 173 test designs the innermost atoms alone moved the mean by at most about 0.25 eV.", "bulk_HSE06_and_r2SCAN_edges_seconds_on_16_CPUs": 25, "crystals": ["LiTaO₃ is indexed in R3c, with a = 5.116 Å, c = 13.763 Å, as DFT relaxed it. It started from the Crystallography Open Database's entry 2101846, which PET-MAD relaxed first."], "structure_relaxed_by_PET_MAD": {"cell_angstrom": [[3.565, -9.59, 0.0], [14.683, 0.0, 0.0], [0.0, 0.0, 28.377]], "elements": ["O", "O", "O", "O", "O", "O", "O", "O", "Li", "Li", "Li", "Li", "Ta", "Ta", "Ta", "Ta", "O", "O", "O", "O", "O", "O", "O", "O", "O", "O", "O", "O", "Li", "Li", "Li", "Li", "Ta", "Ta", "Ta", "Ta", "O", "O", "O", "O", "O", "O", "O", "O", "O", "O", "O", "O", "Li", "Li", "Li", "Li", "Ta", "Ta", "Ta", "Ta", "O", "O", "O", "O", "O", "O", "O", "O", "O", "O", "O", "O", "Li", "Li", "Li", "Li", "Ta", "Ta", "Ta", "Ta", "O", "O", "O", "O", "O", "O", "O", "O", "O", "O", "O", "O", "Li", "Li", "Li", "Li", "Ta", "Ta", "Ta", "Ta", "O", "O", "O", "O", "O", "O", "O", "O", "O", "O", "O", "O", "Li", "Li", "Li", "Li", "Ta", "Ta", "Ta", "Ta", "O", "O", "O", "O", "Au", "Au", "Au", "Au", "Au", "Au", "Au", "Au", "Au", "Au", "Au", "Au", "Au", "Au", "Au", "Au", "Au", "Au", "Au", "Au", "Au", "Au", "Au", "Au", "Au", "Au", "Au", "Au", "Au", "Au", "Au", "Au", "Au", "Au", "Au", "Au", "Au", "Au", "Au", "Au", "Au", "Au", "Au", "Au", "Au", "Au", "Au", "Au", "Au", "Au", "Au", "Au", "Au", "Au", "Au", "Au", "Au", "Au", "Au", "Au", "Au", "Au", "Au", "Au", "Au", "Au", "Au", "Au"], "positions_angstrom": [[2.178, -5.12, 5.5], [0.395, -0.324, 5.5], [10.102, -6.69, 5.5], [8.32, -1.895, 5.5], [11.393, -3.023, 6.428], [13.176, -7.818, 6.428], [5.548, -7.052, 6.429], [3.766, -2.257, 6.429], [11.928, -6.438, 6.149], [10.146, -1.643, 6.149], [5.506, -8.912, 6.149], [3.724, -4.116, 6.149], [9.339, -7.655, 6.781], [7.557, -2.86, 6.781], [15.652, -4.887, 6.781], [13.87, -0.092, 6.781], [7.039, -4.629, 6.499], [8.821, -9.424, 6.499], [14.104, -3.885, 6.499], [15.887, -8.68, 6.499], [8.057, -6.739, 7.792], [6.275, -1.944, 7.792], [13.497, -1.622, 7.793], [15.279, -6.417, 7.793], [3.728, -8.656, 8.012], [1.946, -3.861, 8.012], [8.966, -2.998, 8.012], [10.749, -7.793, 8.012], [15.285, -2.434, 8.211], [17.068, -7.229, 8.211], [8.882, -4.957, 8.21], [7.1, -0.162, 8.21], [12.504, -3.474, 7.727], [14.286, -8.269, 7.727], [6.096, -5.986, 7.727], [4.314, -1.19, 7.727], [12.175, -5.362, 7.999], [10.392, -0.567, 7.999], [4.614, -4.77, 8.0], [6.396, -9.566, 8.0], [11.455, -2.828, 9.244], [13.237, -7.624, 9.244], [5.724, -7.16, 9.244], [3.942, -2.364, 9.244], [7.327, -4.769, 9.415], [9.11, -9.564, 9.415], [14.231, -3.591, 9.415], [16.013, -8.386, 9.415], [7.83, -8.005, 9.463], [6.048, -3.21, 9.463], [14.281, -5.607, 9.463], [12.498, -0.812, 9.463], [5.035, -9.044, 9.463], [3.253, -4.249, 9.463], [11.486, -6.646, 9.463], [9.703, -1.851, 9.463], [2.936, -6.122, 9.662], [1.154, -1.327, 9.662], [10.022, -5.434, 9.662], [8.24, -0.639, 9.662], [3.762, -8.415, 10.778], [1.974, -3.616, 10.761], [9.151, -3.162, 10.758], [10.915, -7.957, 10.772], [12.486, -5.614, 10.806], [10.701, -0.814, 10.838], [4.679, -4.392, 10.817], [6.491, -9.161, 10.798], [11.312, -4.021, 10.738], [13.139, -8.798, 10.683], [4.851, -6.357, 10.738], [3.068, -1.538, 10.729], [8.398, -5.017, 10.887], [6.617, -0.305, 10.871], [14.896, -2.707, 10.888], [16.651, -7.464, 10.881], [8.104, -6.922, 11.094], [6.19, -2.148, 11.058], [13.358, -1.507, 11.071], [15.135, -6.311, 11.073], [7.204, -4.432, 12.312], [9.048, -9.218, 12.312], [14.344, -3.937, 12.297], [16.155, -8.729, 12.302], [2.868, -6.3, 12.521], [1.086, -1.442, 12.42], [9.884, -5.334, 12.431], [8.116, -0.701, 12.374], [16.296, -4.838, 13.195], [14.576, 0.075, 12.906], [9.883, -7.241, 12.272], [8.067, -2.6, 13.087], [13.746, -5.835, 12.494], [12.056, -1.042, 12.469], [7.322, -8.192, 12.508], [5.491, -3.418, 12.508], [11.354, -2.942, 12.534], [13.1, -7.766, 12.457], [5.573, -7.138, 12.506], [3.738, -2.39, 12.529], [12.34, -5.338, 13.746], [10.646, -0.528, 13.853], [4.782, -4.711, 13.781], [6.574, -9.502, 13.734], [8.051, -7.112, 13.773], [6.22, -2.292, 13.753], [13.284, -1.381, 13.784], [15.006, -6.204, 13.776], [7.915, -5.24, 14.006], [6.146, -0.42, 14.0], [14.322, -2.948, 13.998], [16.184, -7.708, 13.968], [4.277, -6.577, 13.684], [2.428, -1.752, 13.645], [10.73, -4.251, 13.664], [12.616, -9.203, 13.51], [3.535, -8.151, 14.409], [1.57, -3.261, 14.381], [9.134, -3.582, 14.38], [11.268, -8.836, 14.72], [17.423, -15.239, 16.603], [16.144, -7.342, 16.711], [16.746, -11.351, 16.524], [18.585, -9.141, 16.5], [20.306, -6.772, 16.457], [19.197, -13.05, 16.616], [20.992, -10.745, 16.475], [22.63, -8.423, 16.608], [24.378, -6.171, 16.63], [21.545, -14.802, 16.552], [23.207, -12.487, 16.584], [24.916, -10.256, 16.751], [26.765, -7.822, 16.652], [25.548, -14.142, 16.689], [27.355, -11.897, 16.598], [14.447, -9.609, 16.631], [15.074, -13.603, 16.476], [11.789, -5.918, 18.705], [14.1, -7.655, 18.719], [14.752, -11.619, 18.676], [16.511, -9.37, 18.69], [18.253, -7.118, 18.685], [17.13, -13.244, 18.668], [18.866, -10.989, 18.612], [20.568, -8.759, 18.652], [22.326, -6.525, 18.731], [19.464, -14.951, 18.736], [21.198, -12.708, 18.687], [22.903, -10.444, 18.723], [24.706, -8.189, 18.715], [23.516, -14.429, 18.719], [25.299, -12.177, 18.745], [27.068, -9.935, 18.668], [27.681, -13.841, 18.718], [17.398, -15.254, 20.827], [16.189, -7.356, 20.827], [16.793, -11.305, 20.827], [18.546, -9.048, 20.827], [20.298, -6.792, 20.827], [19.15, -12.997, 20.827], [20.902, -10.741, 20.827], [22.655, -8.484, 20.827], [24.407, -6.228, 20.827], [21.506, -14.69, 20.827], [23.259, -12.433, 20.827], [25.011, -10.176, 20.827], [26.764, -7.92, 20.827], [25.615, -14.125, 20.827], [27.368, -11.869, 20.827], [14.437, -9.612, 20.827], [15.041, -13.561, 20.827], [11.778, -5.946, 22.877], [14.135, -7.638, 22.877], [14.739, -11.587, 22.877], [16.491, -9.33, 22.877], [18.244, -7.074, 22.877], [17.095, -13.279, 22.877], [18.848, -11.023, 22.877], [20.6, -8.766, 22.877], [22.352, -6.51, 22.877], [19.452, -14.972, 22.877], [21.204, -12.715, 22.877], [22.957, -10.458, 22.877], [24.709, -8.202, 22.877], [23.561, -14.408, 22.877], [25.313, -12.151, 22.877], [27.065, -9.894, 22.877], [27.67, -13.843, 22.877]]}, "structure_relaxed_by_DFT": {"cell_angstrom": [[3.565, -9.59, 0.0], [14.683, 0.0, 0.0], [0.0, 0.0, 28.377]], "elements": ["O", "O", "O", "O", "O", "O", "O", "O", "Li", "Li", "Li", "Li", "Ta", "Ta", "Ta", "Ta", "O", "O", "O", "O", "O", "O", "O", "O", "O", "O", "O", "O", "Li", "Li", "Li", "Li", "Ta", "Ta", "Ta", "Ta", "O", "O", "O", "O", "O", "O", "O", "O", "O", "O", "O", "O", "Li", "Li", "Li", "Li", "Ta", "Ta", "Ta", "Ta", "O", "O", "O", "O", "O", "O", "O", "O", "O", "O", "O", "O", "Li", "Li", "Li", "Li", "Ta", "Ta", "Ta", "Ta", "O", "O", "O", "O", "O", "O", "O", "O", "O", "O", "O", "O", "Li", "Li", "Li", "Li", "Ta", "Ta", "Ta", "Ta", "O", "O", "O", "O", "O", "O", "O", "O", "O", "O", "O", "O", "Li", "Li", "Li", "Li", "Ta", "Ta", "Ta", "Ta", "O", "O", "O", "O", "Au", "Au", "Au", "Au", "Au", "Au", "Au", "Au", "Au", "Au", "Au", "Au", "Au", "Au", "Au", "Au", "Au", "Au", "Au", "Au", "Au", "Au", "Au", "Au", "Au", "Au", "Au", "Au", "Au", "Au", "Au", "Au", "Au", "Au", "Au", "Au", "Au", "Au", "Au", "Au", "Au", "Au", "Au", "Au", "Au", "Au", "Au", "Au", "Au", "Au", "Au", "Au", "Au", "Au", "Au", "Au", "Au", "Au", "Au", "Au", "Au", "Au", "Au", "Au", "Au", "Au", "Au", "Au"], "positions_angstrom": [[2.178, -5.12, 5.5], [0.395, -0.324, 5.5], [10.102, -6.69, 5.5], [8.32, -1.895, 5.5], [11.393, -3.023, 6.428], [13.176, -7.818, 6.428], [5.548, -7.052, 6.429], [3.766, -2.257, 6.429], [11.928, -6.438, 6.149], [10.146, -1.643, 6.149], [5.506, -8.912, 6.149], [3.724, -4.116, 6.149], [9.339, -7.655, 6.781], [7.557, -2.86, 6.781], [15.652, -4.887, 6.781], [13.87, -0.092, 6.781], [7.039, -4.629, 6.499], [8.821, -9.424, 6.499], [14.104, -3.885, 6.499], [15.887, -8.68, 6.499], [8.057, -6.739, 7.792], [6.275, -1.944, 7.792], [13.497, -1.622, 7.793], [15.279, -6.417, 7.793], [3.728, -8.656, 8.012], [1.946, -3.861, 8.012], [8.966, -2.998, 8.012], [10.749, -7.793, 8.012], [15.285, -2.434, 8.211], [17.068, -7.229, 8.211], [8.882, -4.957, 8.21], [7.1, -0.162, 8.21], [12.504, -3.474, 7.727], [14.286, -8.269, 7.727], [6.096, -5.986, 7.727], [4.314, -1.19, 7.727], [12.175, -5.362, 7.999], [10.392, -0.567, 7.999], [4.614, -4.77, 8.0], [6.396, -9.566, 8.0], [11.455, -2.828, 9.244], [13.237, -7.624, 9.244], [5.724, -7.16, 9.244], [3.942, -2.364, 9.244], [7.327, -4.769, 9.415], [9.11, -9.564, 9.415], [14.231, -3.591, 9.415], [16.013, -8.386, 9.415], [7.83, -8.005, 9.463], [6.048, -3.21, 9.463], [14.281, -5.607, 9.463], [12.498, -0.812, 9.463], [5.035, -9.044, 9.463], [3.253, -4.249, 9.463], [11.486, -6.646, 9.463], [9.703, -1.851, 9.463], [2.936, -6.122, 9.662], [1.154, -1.327, 9.662], [10.022, -5.434, 9.662], [8.24, -0.639, 9.662], [3.764, -8.42, 10.788], [1.974, -3.626, 10.771], [9.144, -3.161, 10.771], [10.912, -7.95, 10.778], [12.488, -5.613, 10.796], [10.711, -0.818, 10.819], [4.692, -4.386, 10.792], [6.495, -9.163, 10.784], [11.347, -4.009, 10.736], [13.107, -8.812, 10.714], [4.864, -6.349, 10.738], [3.086, -1.53, 10.723], [8.405, -5.039, 10.878], [6.619, -0.298, 10.869], [14.891, -2.7, 10.885], [16.639, -7.455, 10.878], [8.103, -6.936, 11.083], [6.25, -2.157, 11.047], [13.372, -1.486, 11.055], [15.128, -6.306, 11.072], [7.186, -4.467, 12.281], [9.008, -9.257, 12.279], [14.317, -3.938, 12.264], [16.123, -8.732, 12.272], [2.843, -6.313, 12.5], [1.079, -1.455, 12.396], [9.826, -5.345, 12.476], [8.136, -0.624, 12.354], [16.3, -4.831, 13.0], [14.615, 0.099, 12.738], [9.89, -7.26, 12.395], [8.109, -2.561, 12.839], [13.716, -5.835, 12.497], [12.048, -1.055, 12.456], [7.298, -8.2, 12.493], [5.496, -3.42, 12.492], [11.399, -2.965, 12.487], [13.081, -7.769, 12.519], [5.601, -7.09, 12.5], [3.782, -2.332, 12.481], [12.31, -5.34, 13.71], [10.614, -0.609, 13.793], [4.724, -4.685, 13.724], [6.506, -9.486, 13.69], [8.115, -7.173, 13.763], [6.267, -2.312, 13.726], [13.296, -1.37, 13.769], [15.005, -6.165, 13.761], [7.974, -5.286, 13.888], [6.072, -0.454, 13.92], [14.335, -2.959, 13.925], [16.21, -7.657, 13.862], [4.266, -6.582, 13.672], [2.44, -1.777, 13.607], [10.702, -4.212, 13.659], [12.596, -9.196, 13.581], [3.519, -8.198, 14.269], [1.611, -3.338, 14.241], [9.113, -3.426, 14.256], [11.103, -8.864, 14.65], [17.528, -15.146, 16.361], [16.211, -7.308, 16.508], [16.751, -11.254, 16.279], [18.687, -9.116, 16.309], [20.383, -6.747, 16.25], [19.232, -12.939, 16.429], [21.058, -10.709, 16.313], [22.731, -8.371, 16.367], [24.447, -6.07, 16.318], [21.592, -14.796, 16.321], [23.237, -12.462, 16.329], [24.95, -10.23, 16.512], [26.873, -7.673, 16.365], [25.59, -14.089, 16.462], [27.393, -11.796, 16.348], [14.44, -9.473, 16.362], [15.127, -13.528, 16.316], [11.834, -5.86, 18.456], [14.146, -7.593, 18.457], [14.767, -11.538, 18.399], [16.545, -9.338, 18.412], [18.302, -7.084, 18.442], [17.151, -13.181, 18.402], [18.903, -10.949, 18.396], [20.641, -8.718, 18.401], [22.404, -6.486, 18.442], [19.513, -14.9, 18.468], [21.268, -12.685, 18.433], [22.975, -10.395, 18.46], [24.787, -8.12, 18.401], [23.572, -14.388, 18.454], [25.345, -12.134, 18.466], [27.094, -9.87, 18.394], [27.716, -13.79, 18.447], [17.434, -15.217, 20.507], [16.225, -7.319, 20.507], [16.829, -11.268, 20.507], [18.582, -9.011, 20.507], [20.334, -6.755, 20.507], [19.186, -12.96, 20.507], [20.938, -10.704, 20.507], [22.691, -8.447, 20.507], [24.443, -6.19, 20.507], [21.542, -14.652, 20.507], [23.295, -12.396, 20.507], [25.047, -10.14, 20.507], [26.8, -7.883, 20.507], [25.651, -14.088, 20.507], [27.404, -11.832, 20.507], [14.473, -9.575, 20.507], [15.077, -13.524, 20.507], [11.814, -5.908, 22.557], [14.171, -7.601, 22.557], [14.775, -11.55, 22.557], [16.527, -9.293, 22.557], [18.28, -7.037, 22.557], [17.131, -13.242, 22.557], [18.884, -10.986, 22.557], [20.636, -8.729, 22.557], [22.388, -6.473, 22.557], [19.488, -14.935, 22.557], [21.24, -12.678, 22.557], [22.993, -10.422, 22.557], [24.745, -8.165, 22.557], [23.597, -14.37, 22.557], [25.349, -12.114, 22.557], [27.101, -9.857, 22.557], [27.706, -13.806, 22.557]]}, "run_times": ["search of a film's placings with PET-MAD (188 atoms): 371 s on 16 vCPUs (AMD EPYC).", "r²SCAN+rVV10 relaxation of a slab, 5 runs (68 to 188 atoms): 110 to 1,011 s each on 16 vCPUs (AMD EPYC, Intel Xeon).", "r²SCAN+rVV10 levels of a slab (188 atoms): 225 s on 16 vCPUs (AMD EPYC)."]}